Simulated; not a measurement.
{"formula": "Sc6AsP2Se3", "space_group": "C2/m", "property": "electric field gradients and quadrupole couplings", "method": {"name": "r²SCAN", "program": "dft", "known_error": "In our tests on 74 crystals, 83 quadrupole couplings of various elements lay typically 10% from the measured ones, and within 25% four times in five, though small ones can be far off."}, "notes": ["The gradients are for atoms at rest. Vzz is the tensor's principal value of largest size. A coupling is the size of eQVzz/h, for the isotope's tabulated quadrupole moment Q (Stone, IAEA, INDC(NDS)-0833, 2021). A site's number counts its element's sites in the structure's order."], "caution": "Some of these results are doubtful; see the notes after them.", "values": {"sites": {"Sc1": {"Vzz_1e21_V_per_m2": 0.17, "asymmetry": 0.49, "isotope": "45Sc", "quadrupole_coupling_size_MHz": 0.91, "highest_NQR_line_MHz": 0.19}, "Sc2": {"Vzz_1e21_V_per_m2": 0.25, "asymmetry": 0.34, "isotope": "45Sc", "quadrupole_coupling_size_MHz": 1.35, "highest_NQR_line_MHz": 0.286}, "Sc3": {"Vzz_1e21_V_per_m2": 0.19, "asymmetry": 0.02, "isotope": "45Sc", "quadrupole_coupling_size_MHz": 1.02, "highest_NQR_line_MHz": 0.218}, "As": {"Vzz_1e21_V_per_m2": 0.52, "asymmetry": 0.6, "Vzz_axis": "along a", "isotope": "75As", "quadrupole_coupling_size_MHz": 3.92, "highest_NQR_line_MHz": 2.07}, "P": {"Vzz_1e21_V_per_m2": -0.13, "asymmetry": 0.96}, "Se1": {"Vzz_1e21_V_per_m2": 1.33, "asymmetry": 0.33}, "Se2": {"Vzz_1e21_V_per_m2": 1.15, "asymmetry": 0.07}}}, "structure": {"cell": {"a": 16.77, "b": 3.812, "c": 7.707, "beta": 104.07}, "sites": [["Sc", "4i", 0.1656, 0, 0.1028], ["Sc", "4i", 0.173, 0, 0.5706], ["Sc", "4i", 0.4931, 0, 0.7539], ["As", "2a", 0, 0, 0], ["P", "4i", 0.3331, 0, 0.6653], ["Se", "2c", 0, 0, 0.5], ["Se", "4i", 0.3345, 0, 0.166]], "relaxed_in": "r²SCAN", "starting_structure": "a calculated one from the Alexandria database"}, "ground_state": {"method": "r²SCAN", "program": "dft", "energy_above_hull_meV_per_atom": 10, "magnetic_order": "none"}, "notes_on_the_results": {"notes": ["At As, a coarser mesh of k-points changes the gradient by 7%.", "By Löwdin's projections, As's p orbital along the axis of Vzz holds 1.40 electrons, and the two across it 1.39 each on average. These counts move charge from anions to cations, so they compare only between sites with like neighbours, and to about 0.03 electron. In our tests an imbalance of under 0.2 electron followed the gradient poorly.", "At Sc1, Sc2, Sc3, P, Se1 and Se2, a coarser mesh of k-points may change the gradient by up to a quarter, or by 0.04 × 10²¹ V/m² where it is small.", "Where the asymmetry is near 1, Vzz's sign and axis say little."]}, "run_times": {"this_property": ["r²SCAN single point with electric field gradients, 2 runs (12 atoms): 15 s (450 k-points) and 27 s (972 k-points) on 16 vCPUs (AMD EPYC).", "r²SCAN single point (12 atoms, 450 k-points): 25 s on 16 vCPUs (AMD EPYC).", "Together these used 18 vCPU-minutes."]}}